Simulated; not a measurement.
{"series": "Crystals of M(C11H19N2)2(NtBu)O (C11H19N2 is CC(C)(C)c1cc(C(C)(C)C)[n-]n1; NtBu is CC(C)(C)[N-2])", "what_changes": "the metal M, or the crystal's form", "about": "These values are gathered from the members' own records, and the series may have further members that aren't given here. A pair of members is compared in the methods that have both. The methods disagree on it if two put it in opposite orders, each by more than any stated margin, and it's otherwise too close to tell if one is within that margin. Signs are counted likewise. A percentage is null where the mean size is within the margin. Agreement between methods doesn't show that they're right.", "quantities": [{"quantity": "the static energy of sublimation, in kJ/mol", "methods_and_checks": ["Plane-wave PAW DFT in VASP 6.6.1, at 520 eV, without spin–orbit coupling. rev-vdW-DF2 relaxed the crystal, with its cell and in its starting symmetry unless a mode at Γ proved clearly unstable, and the free molecule. r²SCAN-D4, r²SCAN+rVV10 and, in all but the dearest crystals, PBE0-D4 are single points on those structures. The compound is taken to stay this crystal and to evaporate whole: melting, other crystal forms, the loss of a ligand and decomposition weren't calculated, so a value doesn't show that it can be sublimed. In a check against measurements, rev-vdW-DF2 met our marks for enthalpies and temperatures, but missed our mark for changes between like compounds. They're mostly halides, carbonyls, cyclopentadienyls and β-diketonates, with no amide or alkoxide. Some vibrations, single points and gases' shapes were redone after its first scores. On 69 measured crystals the enthalpy's mean error was 13% in rev-vdW-DF2, 13% in r²SCAN-D4, 19% in r²SCAN+rVV10 and 11% in PBE0-D4, with biases of +8%, +3%, +17% and +3%. Part of that is the measurements', as two of one compound differ by 13% on average, in the 39 that have several. In rev-vdW-DF2 the change between 92 like pairs was off by 14 kJ/mol (81% of its mean size), with the right sign in 40 of the 53 changes of 10 kJ/mol or more. On 29, the kelvins at which a measured pressure is reached were off by 8%, 12%, 8% and 12%, in that order of methods, and the pressures by a mean 1.0, 1.6, 1.0 and 1.7 powers of ten. For the 16 metal-organics, hypothetical packings included, log10 of the calculated pressure over the measured one averaged +1.2, +1.9, +0.1 and +2.4, and 9 M(acac)3's entropies of sublimation were 12 to 20% too high, which r²SCAN+rVV10's high enthalpies offset. Hypothetical packings were off by 24% in 25 enthalpies and 15% in 6 temperatures, in rev-vdW-DF2. The worst temperature, ZrBr4's, was off by -44%."], "members": [{"member": "Mo(C11H19N2)2(NtBu)O in P-1, COD 4327733", "rev-vdW-DF2": 158.7, "r²SCAN-D4": 138.7, "r²SCAN+rVV10": 163.6, "PBE0-D4": 132.8}, {"member": "W(C11H19N2)2(NtBu)O in P-1, hypothetical, packed as its analogue in COD 4327733", "rev-vdW-DF2": 160.5, "r²SCAN-D4": 140.6, "r²SCAN+rVV10": 165.5, "PBE0-D4": 135.7}], "agreement": {"margin": 2.0, "all methods": {"on_each_member's_sign": {"agree": 2, "disagree": 0}, "on_each_pair's_order": {"agree": 0, "disagree": 0, "too_close_to_tell": 1}}, "r²SCAN-D4 against rev-vdW-DF2": {"on_each_member's_sign": {"agree": 2, "disagree": 0}, "on_each_pair's_order": {"agree": 0, "disagree": 0, "too_close_to_tell": 1}, "mean_difference": -20.0, "mean_absolute_difference_as_percent_of_the_mean_size": 12.5, "mean_absolute_difference_in_changes_between_members_as_percent_of_their_mean_size": null}, "r²SCAN+rVV10 against rev-vdW-DF2": {"on_each_member's_sign": {"agree": 2, "disagree": 0}, "on_each_pair's_order": {"agree": 0, "disagree": 0, "too_close_to_tell": 1}, "mean_difference": 4.95, "mean_absolute_difference_as_percent_of_the_mean_size": 3.1, "mean_absolute_difference_in_changes_between_members_as_percent_of_their_mean_size": null}, "PBE0-D4 against rev-vdW-DF2": {"on_each_member's_sign": {"agree": 2, "disagree": 0}, "on_each_pair's_order": {"agree": 0, "disagree": 0, "too_close_to_tell": 1}, "mean_difference": -25.3, "mean_absolute_difference_as_percent_of_the_mean_size": 15.9, "mean_absolute_difference_in_changes_between_members_as_percent_of_their_mean_size": null}}}]}